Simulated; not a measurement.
{"material": "amorphous Pr₀.₆Ti₀.₄O₁.₀₃N₀.₄₄ on GaN", "family": "amorphous insulators on GaN and silicon carbide", "design": {"channel": "GaN", "host": "Pr", "guest": "Ti", "share": 0.4, "nitrogen": 0.3}, "what": "one periodic stack of amorphous Pr₀.₆Ti₀.₄O₁.₀₃N₀.₄₄ and GaN(0001), with two interfaces", "formula": "Ga120Pr25Ti17H18N141O49", "method": "Quenched from the melt with the learned potential PET-MAD, and partly relaxed in r²SCAN (our DFT code) with the channel's inner planes held. The barriers use this stack's line-up, HSE06 edges for the channel, and dielectric-dependent PBE0 edges for the vibrating glass. The channel is two mirrored halves, whose backs are capped with hydrogen and face each other across a gap.", "check_against_measurements": {"summary": "Barriers for holes were compared with 18 photoemission values from three groups, mostly of simple oxides on GaN. A change of insulator within one group's values was 0.63 eV off, against 1.03 eV for predicting no change, but among the metal oxides alone it was hardly better than predicting no change. Barriers for electrons failed the same check (1.6 eV off, no better than no change), and oxynitrides, the interface's own dipole and the other properties are unchecked.", "properties": {"barrier for holes": {"bar": "missed, with an error in a change of 0.63 eV, where 0.5 was allowed and predicting no change gives 1.03", "least_change_taken_as_resolved": "0.65 eV"}}, "failed": {"barrier for electrons": "an error in a change of 1.63 eV, against a bar of 0.50 and 1.60 for predicting no change"}}, "known_limit": "Against 12 measured cases on GaN and SiC, ten of this method's conduction edges were within about 0.8 eV, as often high as low. MgO's was about 3 eV too low, and that of an oxide of Al and Ti 1.5 eV too high. So a change in the barrier for electrons between insulators was no better than predicting none. Where our DFT code holds a lanthanide's 4f shell in the core, it uses pslibrary's PAW files with an added f projector. That projector was set by agreement with VASP, so a repeat in VASP isn't wholly independent.", "caveats": ["The learned potential treated Pr as La. DFT has Pr with its 4f shell in the core, so the edges leave out any 4f levels.", "By our own rule, a cell is partly crystallised if its cations' strongest Bragg peak is over half a perfect crystal's. Glassy ones have 0.15 to 0.4 of it, and some lie between.", "The hybrid's gaps of these glasses can miss those of real films by about 2 eV either way. Silica's is 9.9 eV against a measured 8.9 (Afanas'ev and Stesmans, 2000), and MgO's barriers on GaN are 2.3 eV for holes and 0.1 for electrons, against a measured 1.2 and 2.8 (Supardan and colleagues, 2019)."], "quench_ps": 13.8, "partly_crystallised": false, "strongest_bragg_peak_of_the_cations": 0.187, "barriers_ev": {"electrons": 0.771, "holes": -0.04}, "r2scan_gap_at_one_k_point_ev": 1.819, "largest_force_left_ev_angstrom": 0.117, "structure_from_learned_potential": {"lattice_angstrom": [[9.567, 5.524, 0.0], [-9.567, 5.524, 0.0], [0.0, 0.0, 47.408]], "sites_fractional": [["Ga", 0.9994, 0.4953, 0.5901], ["Ga", 0.1751, 0.8359, 0.5884], ["Ga", 0.0025, 0.0027, 0.5892], ["Ga", 0.1696, 0.3312, 0.5942], ["Ga", 0.3264, 0.662, 0.5908], ["Ga", 0.3384, 0.167, 0.5935], ["Ga", 0.4974, 0.4964, 0.593], ["Ga", 0.6691, 0.8318, 0.5941], ["Ga", 0.5007, 0.9931, 0.5921], ["Ga", 0.667, 0.3325, 0.5902], ["Ga", 0.8377, 0.6678, 0.5818], ["Ga", 0.8341, 0.164, 0.5954], ["N", 0.1627, 0.6642, 0.5766], ["N", 0.34, 0.0029, 0.5774], ["N", 0.1715, 0.1683, 0.5783], ["N", 0.3331, 0.4979, 0.5789], ["N", 0.5008, 0.8256, 0.5787], ["N", 0.4999, 0.3333, 0.5782], ["N", 0.6672, 0.6646, 0.579], ["N", 0.8318, 0.997, 0.5788], ["N", 0.6686, 0.1644, 0.579], ["N", 0.8353, 0.4991, 0.5767], ["N", 0.0051, 0.8351, 0.5768], ["N", 0.0016, 0.3292, 0.5791], ["Ga", 0.1663, 0.666, 0.536], ["Ga", 0.3357, 0.0021, 0.5367], ["Ga", 0.1687, 0.1685, 0.5373], ["Ga", 0.3325, 0.4989, 0.5375], ["Ga", 0.5002, 0.8326, 0.5374], ["Ga", 0.4992, 0.333, 0.5372], ["Ga", 0.6634, 0.6666, 0.5365], ["Ga", 0.8322, 0.0, 0.5375], ["Ga", 0.6673, 0.1655, 0.5377], ["Ga", 0.8335, 0.4973, 0.5353], ["Ga", 0.0029, 0.836, 0.5351], ["Ga", 0.0003, 0.3312, 0.5377], ["N", 0.0, 0.5, 0.5235], ["N", 0.1667, 0.8333, 0.5235], ["N", 0.0, 0.0, 0.5235], ["N", 0.1667, 0.3333, 0.5235], ["N", 0.3333, 0.6667, 0.5235], ["N", 0.3333, 0.1667, 0.5235], ["N", 0.5, 0.5, 0.5235], ["N", 0.6667, 0.8333, 0.5235], ["N", 0.5, 0.0, 0.5235], ["N", 0.6667, 0.3333, 0.5235], ["N", 0.8333, 0.6667, 0.5235], ["N", 0.8333, 0.1667, 0.5235], ["Ga", 0.0, 0.5, 0.4823], ["Ga", 0.1667, 0.8333, 0.4823], ["Ga", 0.0, 0.0, 0.4823], ["Ga", 0.1667, 0.3333, 0.4823], ["Ga", 0.3333, 0.6667, 0.4823], ["Ga", 0.3333, 0.1667, 0.4823], ["Ga", 0.5, 0.5, 0.4823], ["Ga", 0.6667, 0.8333, 0.4823], ["Ga", 0.5, 0.0, 0.4823], ["Ga", 0.6667, 0.3333, 0.4823], ["Ga", 0.8333, 0.6667, 0.4823], ["Ga", 0.8333, 0.1667, 0.4823], ["N", 0.1667, 0.6667, 0.4688], ["N", 0.3333, 1.0, 0.4688], ["N", 0.1667, 0.1667, 0.4688], ["N", 0.3333, 0.5, 0.4688], ["N", 0.5, 0.8333, 0.4688], ["N", 0.5, 0.3333, 0.4688], ["N", 0.6667, 0.6667, 0.4688], ["N", 0.8333, 1.0, 0.4688], ["N", 0.6667, 0.1667, 0.4688], ["N", 0.8333, 0.5, 0.4688], ["N", 0.0, 0.8333, 0.4688], ["N", 1.0, 0.3333, 0.4688], ["Ga", 0.1667, 0.6667, 0.4275], ["Ga", 0.3333, 1.0, 0.4275], ["Ga", 0.1667, 0.1667, 0.4275], ["Ga", 0.3333, 0.5, 0.4275], ["Ga", 0.5, 0.8333, 0.4275], ["Ga", 0.5, 0.3333, 0.4275], ["Ga", 0.6667, 0.6667, 0.4275], ["Ga", 0.8333, 1.0, 0.4275], ["Ga", 0.6667, 0.1667, 0.4275], ["Ga", 0.8333, 0.5, 0.4275], ["Ga", 0.0, 0.8333, 0.4275], ["Ga", 1.0, 0.3333, 0.4275], ["N", 0.0, 0.5, 0.414], ["N", 0.1667, 0.8333, 0.414], ["N", 0.0, 0.0, 0.414], ["N", 0.1667, 0.3333, 0.414], ["N", 0.3333, 0.6667, 0.414], ["N", 0.3333, 0.1667, 0.414], ["N", 0.5, 0.5, 0.414], ["N", 0.6667, 0.8333, 0.414], ["N", 0.5, 0.0, 0.414], ["N", 0.6667, 0.3333, 0.414], ["N", 0.8333, 0.6667, 0.414], ["N", 0.8333, 0.1667, 0.414], ["Ga", 0.0, 0.5, 0.3727], ["Ga", 0.1667, 0.8333, 0.3727], ["Ga", 0.0, 0.0, 0.3727], ["Ga", 0.1667, 0.3333, 0.3727], ["Ga", 0.3333, 0.6667, 0.3727], ["Ga", 0.3333, 0.1667, 0.3727], ["Ga", 0.5, 0.5, 0.3727], ["Ga", 0.6667, 0.8333, 0.3727], ["Ga", 0.5, 0.0, 0.3727], ["Ga", 0.6667, 0.3333, 0.3727], ["Ga", 0.8333, 0.6667, 0.3727], ["Ga", 0.8333, 0.1667, 0.3727], ["N", 0.1667, 0.6667, 0.3592], ["N", 0.3333, 1.0, 0.3592], ["N", 0.1667, 0.1667, 0.3592], ["N", 0.3333, 0.5, 0.3592], ["N", 0.5, 0.8333, 0.3592], ["N", 0.5, 0.3333, 0.3592], ["N", 0.6667, 0.6667, 0.3592], ["N", 0.8333, 1.0, 0.3592], ["N", 0.6667, 0.1667, 0.3592], ["N", 0.8333, 0.5, 0.3592], ["N", 0.0, 0.8333, 0.3592], ["N", 1.0, 0.3333, 0.3592], ["H", 0.3333, 1.0, 0.3377], ["H", 0.1667, 0.1667, 0.3377], ["H", 0.3333, 0.5, 0.3377], ["H", 0.5, 0.8333, 0.3377], ["H", 0.6667, 0.6667, 0.3377], ["H", 0.6667, 0.1667, 0.3377], ["H", 0.8333, 0.5, 0.3377], ["H", 0.0, 0.8333, 0.3377], ["H", 1.0, 0.3333, 0.3377], ["Ga", 0.0028, 0.5011, 0.0016], ["Ga", 0.1581, 0.831, 0.9987], ["Ga", 0.9941, 0.9969, 0.9991], ["Ga", 0.1682, 0.3314, 0.9986], ["Ga", 0.3283, 0.6711, 0.9994], ["Ga", 0.3373, 0.168, 0.9993], ["Ga", 0.5081, 0.5079, 0.9956], ["Ga", 0.6623, 0.8341, 0.0039], ["Ga", 0.4896, 0.9947, 0.9958], ["Ga", 0.6646, 0.3318, 0.0097], ["Ga", 0.8342, 0.6632, 0.001], ["Ga", 0.8219, 0.1581, 0.0028], ["N", 0.1637, 0.6683, 0.0146], ["N", 0.3289, 0.9977, 0.0124], ["N", 0.1666, 0.1646, 0.0122], ["N", 0.3351, 0.5025, 0.0111], ["N", 0.4941, 0.8347, 0.014], ["N", 0.4999, 0.3389, 0.0137], ["N", 0.6686, 0.6677, 0.0136], ["N", 0.8325, 0.9996, 0.0152], ["N", 0.6549, 0.1596, 0.0145], ["N", 0.8339, 0.4974, 0.0151], ["N", 0.9958, 0.8328, 0.0139], ["N", 0.9968, 0.3278, 0.0126], ["Ga", 0.1674, 0.6681, 0.0551], ["Ga", 0.3331, 0.9993, 0.0538], ["Ga", 0.1664, 0.1661, 0.054], ["Ga", 0.3341, 0.5009, 0.0534], ["Ga", 0.4982, 0.8337, 0.0548], ["Ga", 0.4969, 0.3343, 0.0555], ["Ga", 0.6664, 0.6658, 0.0547], ["Ga", 0.8344, 0.9996, 0.0557], ["Ga", 0.6643, 0.1628, 0.056], ["Ga", 0.8357, 0.5021, 0.0564], ["Ga", 0.0005, 0.834, 0.0547], ["Ga", 0.0006, 0.3328, 0.0545], ["N", 0.0, 0.5, 0.0683], ["N", 0.1667, 0.8333, 0.0683], ["N", 0.0, 0.0, 0.0683], ["N", 0.1667, 0.3333, 0.0683], ["N", 0.3333, 0.6667, 0.0683], ["N", 0.3333, 0.1667, 0.0683], ["N", 0.5, 0.5, 0.0683], ["N", 0.6667, 0.8333, 0.0683], ["N", 0.5, 0.0, 0.0683], ["N", 0.6667, 0.3333, 0.0683], ["N", 0.8333, 0.6667, 0.0683], ["N", 0.8333, 0.1667, 0.0683], ["Ga", 0.0, 0.5, 0.1096], ["Ga", 0.1667, 0.8333, 0.1096], ["Ga", 0.0, 0.0, 0.1096], ["Ga", 0.1667, 0.3333, 0.1096], ["Ga", 0.3333, 0.6667, 0.1096], ["Ga", 0.3333, 0.1667, 0.1096], ["Ga", 0.5, 0.5, 0.1096], ["Ga", 0.6667, 0.8333, 0.1096], ["Ga", 0.5, 0.0, 0.1096], ["Ga", 0.6667, 0.3333, 0.1096], ["Ga", 0.8333, 0.6667, 0.1096], ["Ga", 0.8333, 0.1667, 0.1096], ["N", 0.1667, 0.6667, 0.1231], ["N", 0.3333, 1.0, 0.1231], ["N", 0.1667, 0.1667, 0.1231], ["N", 0.3333, 0.5, 0.1231], ["N", 0.5, 0.8333, 0.1231], ["N", 0.5, 0.3333, 0.1231], ["N", 0.6667, 0.6667, 0.1231], ["N", 0.8333, 1.0, 0.1231], ["N", 0.6667, 0.1667, 0.1231], ["N", 0.8333, 0.5, 0.1231], ["N", 0.0, 0.8333, 0.1231], ["N", 1.0, 0.3333, 0.1231], ["Ga", 0.1667, 0.6667, 0.1643], ["Ga", 0.3333, 1.0, 0.1643], ["Ga", 0.1667, 0.1667, 0.1643], ["Ga", 0.3333, 0.5, 0.1643], ["Ga", 0.5, 0.8333, 0.1643], ["Ga", 0.5, 0.3333, 0.1643], ["Ga", 0.6667, 0.6667, 0.1643], ["Ga", 0.8333, 1.0, 0.1643], ["Ga", 0.6667, 0.1667, 0.1643], ["Ga", 0.8333, 0.5, 0.1643], ["Ga", 0.0, 0.8333, 0.1643], ["Ga", 1.0, 0.3333, 0.1643], ["N", 0.0, 0.5, 0.1779], ["N", 0.1667, 0.8333, 0.1779], ["N", 0.0, 0.0, 0.1779], ["N", 0.1667, 0.3333, 0.1779], ["N", 0.3333, 0.6667, 0.1779], ["N", 0.3333, 0.1667, 0.1779], ["N", 0.5, 0.5, 0.1779], ["N", 0.6667, 0.8333, 0.1779], ["N", 0.5, 0.0, 0.1779], ["N", 0.6667, 0.3333, 0.1779], ["N", 0.8333, 0.6667, 0.1779], ["N", 0.8333, 0.1667, 0.1779], ["Ga", 0.0, 0.5, 0.2191], ["Ga", 0.1667, 0.8333, 0.2191], ["Ga", 0.0, 0.0, 0.2191], ["Ga", 0.1667, 0.3333, 0.2191], ["Ga", 0.3333, 0.6667, 0.2191], ["Ga", 0.3333, 0.1667, 0.2191], ["Ga", 0.5, 0.5, 0.2191], ["Ga", 0.6667, 0.8333, 0.2191], ["Ga", 0.5, 0.0, 0.2191], ["Ga", 0.6667, 0.3333, 0.2191], ["Ga", 0.8333, 0.6667, 0.2191], ["Ga", 0.8333, 0.1667, 0.2191], ["N", 0.1667, 0.6667, 0.2326], ["N", 0.3333, 1.0, 0.2326], ["N", 0.1667, 0.1667, 0.2326], ["N", 0.3333, 0.5, 0.2326], ["N", 0.5, 0.8333, 0.2326], ["N", 0.5, 0.3333, 0.2326], ["N", 0.6667, 0.6667, 0.2326], ["N", 0.8333, 1.0, 0.2326], ["N", 0.6667, 0.1667, 0.2326], ["N", 0.8333, 0.5, 0.2326], ["N", 0.0, 0.8333, 0.2326], ["N", 1.0, 0.3333, 0.2326], ["H", 0.3333, 1.0, 0.2542], ["H", 0.1667, 0.1667, 0.2542], ["H", 0.3333, 0.5, 0.2542], ["H", 0.5, 0.8333, 0.2542], ["H", 0.6667, 0.6667, 0.2542], ["H", 0.6667, 0.1667, 0.2542], ["H", 0.8333, 0.5, 0.2542], ["H", 0.0, 0.8333, 0.2542], ["H", 1.0, 0.3333, 0.2542], ["O", 0.1817, 0.3327, 0.6337], ["Ti", 0.411, 0.0345, 0.8797], ["N", 0.3311, 0.1557, 0.6337], ["Pr", 0.458, 0.7591, 0.6585], ["O", 0.7814, 0.0772, 0.7844], ["Pr", 0.7245, 0.5589, 0.6526], ["O", 0.5621, 0.1938, 0.8908], ["O", 0.0679, 0.9701, 0.7375], ["N", 0.8981, 0.6919, 0.9074], ["O", 0.3739, 0.1928, 0.9612], ["O", 0.7797, 0.6616, 0.7009], ["O", 0.5421, 0.7887, 0.918], ["Ti", 0.6728, 0.0291, 0.7127], ["O", 0.3731, 0.331, 0.9088], ["O", 0.8113, 0.1627, 0.6911], ["O", 0.6628, 0.8579, 0.9656], ["Ti", 0.6749, 0.1534, 0.7721], ["Ti", 0.1154, 0.6682, 0.6463], ["O", 0.1368, 0.2725, 0.6989], ["O", 0.623, 0.5877, 0.7496], ["N", 0.4789, 0.9781, 0.9547], ["Ti", 0.3101, 0.7103, 0.7826], ["N", 0.9996, 0.9706, 0.8938], ["O", 0.3426, 0.1992, 0.7209], ["O", 0.4926, 0.757, 0.7961], ["Ti", 0.6339, 0.9738, 0.9427], ["O", 0.2725, 0.9749, 0.9077], ["O", 0.5123, 0.3133, 0.809], ["Pr", 0.0905, 0.0211, 0.8318], ["O", 0.3123, 0.687, 0.9605], ["O", 0.0606, 0.8032, 0.8566], ["N", 0.1338, 0.0124, 0.6816], ["O", 0.6183, 0.3715, 0.6831], ["Ti", 0.6448, 0.692, 0.7167], ["Ti", 0.1615, 0.125, 0.7128], ["Pr", 0.8562, 0.9876, 0.6603], ["N", 0.7724, 0.3552, 0.7759], ["O", 0.1667, 0.325, 0.959], ["O", 0.7718, 0.1355, 0.9648], ["Ti", 0.2761, 0.8199, 0.9394], ["N", 0.7237, 0.888, 0.7199], ["Pr", 0.6201, 0.1659, 0.6556], ["Ti", 0.4092, 0.1174, 0.8121], ["O", 0.0076, 0.5018, 0.9632], ["N", 0.8958, 0.0807, 0.8464], ["O", 0.6853, 0.3613, 0.6281], ["O", 0.6791, 0.816, 0.6338], ["Ti", 0.9111, 0.072, 0.885], ["O", 0.6634, 0.4741, 0.8791], ["Pr", 0.7959, 0.3666, 0.875], ["Ti", 0.4936, 0.7565, 0.8816], ["Pr", 0.15, 0.5385, 0.7289], ["O", 0.9699, 0.7078, 0.6578], ["O", 0.7282, 0.2245, 0.8313], ["Ti", 0.0662, 0.8339, 0.895], ["O", 0.2789, 0.655, 0.6285], ["O", 0.6534, 0.8071, 0.8626], ["O", 0.9764, 0.989, 0.9603], ["Pr", 0.0297, 0.7662, 0.7046], ["O", 0.5035, 0.5022, 0.6321], ["N", 0.3306, 0.5631, 0.8788], ["N", 0.1419, 0.6966, 0.9105], ["N", 0.5396, 0.5265, 0.9562], ["Pr", 0.1871, 0.6801, 0.8582], ["N", 0.3428, 0.0933, 0.8494], ["O", 0.5632, 0.5603, 0.8312], ["N", 0.8411, 0.5212, 0.8272], ["O", 0.195, 0.8499, 0.6279], ["O", 0.5323, 0.9552, 0.6877], ["Pr", 0.8853, 0.9464, 0.7669], ["O", 0.9929, 0.4981, 0.6295], ["Pr", 0.3493, 0.0102, 0.7483], ["Ti", 0.1724, 0.3866, 0.8714], ["O", 0.0637, 0.2546, 0.8993], ["Pr", 0.6964, 0.4148, 0.7291], ["Pr", 0.57, 0.3544, 0.9341], ["O", 0.0138, 0.9868, 0.6278], ["Pr", 0.7808, 0.6809, 0.8524], ["N", 0.2509, 0.5293, 0.7726], ["Pr", 0.6333, 0.9589, 0.828], ["Pr", 0.0183, 0.3424, 0.6609], ["Pr", 0.3587, 0.532, 0.9353], ["Pr", 0.9837, 0.2668, 0.8127], ["O", 0.2068, 0.3014, 0.8424], ["N", 0.1609, 0.6419, 0.6818], ["N", 0.6118, 0.1323, 0.7357], ["Ti", 0.9763, 0.6209, 0.9366], ["O", 0.4986, 0.61, 0.6923], ["O", 0.0455, 0.4274, 0.8564], ["N", 0.8394, 0.1584, 0.6349], ["O", 0.7741, 0.0626, 0.9104], ["O", 0.94, 0.56, 0.7337], ["Ti", 0.1718, 0.9947, 0.6441], ["Pr", 0.9497, 0.2972, 0.9398], ["Pr", 0.79, 0.7854, 0.9369], ["O", 0.8434, 0.6392, 0.9625], ["O", 0.2549, 0.047, 0.7914], ["Pr", 0.9748, 0.6493, 0.7872], ["O", 0.5048, 0.9687, 0.6301], ["N", 0.4386, 0.8806, 0.8665], ["Pr", 0.4657, 0.5304, 0.7895], ["N", 0.5047, 0.0451, 0.7916], ["N", 0.1337, 0.809, 0.959], ["O", 0.1793, 0.6995, 0.8095], ["O", 0.9127, 0.8133, 0.8024], ["Pr", 0.3592, 0.3379, 0.6647], ["Ti", 0.7068, 0.3585, 0.8115], ["Pr", 0.4452, 0.3609, 0.8612], ["O", 0.0456, 0.1253, 0.7926], ["O", 0.8413, 0.4191, 0.9212], ["N", 0.2417, 0.7623, 0.7498], ["Pr", 0.1817, 0.1277, 0.9331]]}, "structure_after_r2scan": {"lattice_angstrom": [[9.567, 5.524, 0.0], [-9.567, 5.524, 0.0], [0.0, 0.0, 47.408]], "sites_fractional": [["Ga", 0.999, 0.4942, 0.5906], ["Ga", 0.1739, 0.8343, 0.589], ["Ga", 0.0023, 0.0031, 0.59], ["Ga", 0.1697, 0.3316, 0.5946], ["Ga", 0.3246, 0.6616, 0.5916], ["Ga", 0.3375, 0.1664, 0.5936], ["Ga", 0.497, 0.4968, 0.5936], ["Ga", 0.6684, 0.8316, 0.5936], ["Ga", 0.5001, 0.9945, 0.5928], ["Ga", 0.6667, 0.3344, 0.5914], ["Ga", 0.8375, 0.6674, 0.583], ["Ga", 0.8339, 0.166, 0.596], ["N", 0.1618, 0.6634, 0.5767], ["N", 0.3384, 0.0016, 0.5776], ["N", 0.1707, 0.1681, 0.5785], ["N", 0.3329, 0.4986, 0.5791], ["N", 0.4995, 0.8261, 0.579], ["N", 0.4995, 0.3338, 0.5785], ["N", 0.6671, 0.6645, 0.5788], ["N", 0.8321, 0.9982, 0.5791], ["N", 0.6679, 0.166, 0.5793], ["N", 0.8355, 0.4991, 0.577], ["N", 0.0046, 0.8354, 0.5773], ["N", 0.0019, 0.3292, 0.5792], ["Ga", 0.1662, 0.6659, 0.5363], ["Ga", 0.3356, 0.002, 0.537], ["Ga", 0.1686, 0.1685, 0.5376], ["Ga", 0.3325, 0.4991, 0.5379], ["Ga", 0.4998, 0.8326, 0.5377], ["Ga", 0.4992, 0.333, 0.5376], ["Ga", 0.6637, 0.6664, 0.5367], ["Ga", 0.8324, 0.0005, 0.5378], ["Ga", 0.6672, 0.166, 0.5381], ["Ga", 0.8336, 0.4975, 0.5358], ["Ga", 0.0026, 0.8359, 0.5357], ["Ga", 0.0004, 0.3312, 0.538], ["N", 0.0, 0.5, 0.5235], ["N", 0.1667, 0.8333, 0.5235], ["N", 0.0, 0.0, 0.5235], ["N", 0.1667, 0.3333, 0.5235], ["N", 0.3333, 0.6667, 0.5235], ["N", 0.3333, 0.1667, 0.5235], ["N", 0.5, 0.5, 0.5235], ["N", 0.6667, 0.8333, 0.5235], ["N", 0.5, 0.0, 0.5235], ["N", 0.6667, 0.3333, 0.5235], ["N", 0.8333, 0.6667, 0.5235], ["N", 0.8333, 0.1667, 0.5235], ["Ga", 0.0, 0.5, 0.4823], ["Ga", 0.1667, 0.8333, 0.4823], ["Ga", 0.0, 0.0, 0.4823], ["Ga", 0.1667, 0.3333, 0.4823], ["Ga", 0.3333, 0.6667, 0.4823], ["Ga", 0.3333, 0.1667, 0.4823], ["Ga", 0.5, 0.5, 0.4823], ["Ga", 0.6667, 0.8333, 0.4823], ["Ga", 0.5, 0.0, 0.4823], ["Ga", 0.6667, 0.3333, 0.4823], ["Ga", 0.8333, 0.6667, 0.4823], ["Ga", 0.8333, 0.1667, 0.4823], ["N", 0.1667, 0.6667, 0.4688], ["N", 0.3333, 1.0, 0.4688], ["N", 0.1667, 0.1667, 0.4688], ["N", 0.3333, 0.5, 0.4688], ["N", 0.5, 0.8333, 0.4688], ["N", 0.5, 0.3333, 0.4688], ["N", 0.6667, 0.6667, 0.4688], ["N", 0.8333, 1.0, 0.4688], ["N", 0.6667, 0.1667, 0.4688], ["N", 0.8333, 0.5, 0.4688], ["N", 0.0, 0.8333, 0.4688], ["N", 1.0, 0.3333, 0.4688], ["Ga", 0.1667, 0.6667, 0.4275], ["Ga", 0.3333, 1.0, 0.4275], ["Ga", 0.1667, 0.1667, 0.4275], ["Ga", 0.3333, 0.5, 0.4275], ["Ga", 0.5, 0.8333, 0.4275], ["Ga", 0.5, 0.3333, 0.4275], ["Ga", 0.6667, 0.6667, 0.4275], ["Ga", 0.8333, 1.0, 0.4275], ["Ga", 0.6667, 0.1667, 0.4275], ["Ga", 0.8333, 0.5, 0.4275], ["Ga", 0.0, 0.8333, 0.4275], ["Ga", 1.0, 0.3333, 0.4275], ["N", 0.0, 0.5, 0.414], ["N", 0.1667, 0.8333, 0.414], ["N", 0.0, 0.0, 0.414], ["N", 0.1667, 0.3333, 0.414], ["N", 0.3333, 0.6667, 0.414], ["N", 0.3333, 0.1667, 0.414], ["N", 0.5, 0.5, 0.414], ["N", 0.6667, 0.8333, 0.414], ["N", 0.5, 0.0, 0.414], ["N", 0.6667, 0.3333, 0.414], ["N", 0.8333, 0.6667, 0.414], ["N", 0.8333, 0.1667, 0.414], ["Ga", 0.0, 0.5, 0.3727], ["Ga", 0.1667, 0.8333, 0.3727], ["Ga", 0.0, 0.0, 0.3727], ["Ga", 0.1667, 0.3333, 0.3727], ["Ga", 0.3333, 0.6667, 0.3727], ["Ga", 0.3333, 0.1667, 0.3727], ["Ga", 0.5, 0.5, 0.3727], ["Ga", 0.6667, 0.8333, 0.3727], ["Ga", 0.5, 0.0, 0.3727], ["Ga", 0.6667, 0.3333, 0.3727], ["Ga", 0.8333, 0.6667, 0.3727], ["Ga", 0.8333, 0.1667, 0.3727], ["N", 0.1667, 0.6667, 0.3592], ["N", 0.3333, 1.0, 0.3592], ["N", 0.1667, 0.1667, 0.3592], ["N", 0.3333, 0.5, 0.3592], ["N", 0.5, 0.8333, 0.3592], ["N", 0.5, 0.3333, 0.3592], ["N", 0.6667, 0.6667, 0.3592], ["N", 0.8333, 1.0, 0.3592], ["N", 0.6667, 0.1667, 0.3592], ["N", 0.8333, 0.5, 0.3592], ["N", 0.0, 0.8333, 0.3592], ["N", 1.0, 0.3333, 0.3592], ["H", 0.3333, 1.0, 0.3377], ["H", 0.1667, 0.1667, 0.3377], ["H", 0.3333, 0.5, 0.3377], ["H", 0.5, 0.8333, 0.3377], ["H", 0.6667, 0.6667, 0.3377], ["H", 0.6667, 0.1667, 0.3377], ["H", 0.8333, 0.5, 0.3377], ["H", 0.0, 0.8333, 0.3377], ["H", 1.0, 0.3333, 0.3377], ["Ga", 0.0037, 0.5037, 0.0011], ["Ga", 0.1602, 0.8328, 0.999], ["Ga", 0.9954, 0.9986, 0.9984], ["Ga", 0.1685, 0.3338, 0.9981], ["Ga", 0.329, 0.6728, 0.999], ["Ga", 0.3384, 0.1707, 0.9983], ["Ga", 0.5098, 0.512, 0.995], ["Ga", 0.6634, 0.8378, 0.0037], ["Ga", 0.4909, 0.9964, 0.9956], ["Ga", 0.6658, 0.3336, 0.0088], ["Ga", 0.8359, 0.6659, 0.0012], ["Ga", 0.824, 0.1612, 0.0023], ["N", 0.1652, 0.6698, 0.0146], ["N", 0.3308, 0.001, 0.0123], ["N", 0.1676, 0.1669, 0.0119], ["N", 0.3358, 0.5043, 0.0109], ["N", 0.4945, 0.8362, 0.014], ["N", 0.5013, 0.3414, 0.0132], ["N", 0.6701, 0.6712, 0.0136], ["N", 0.8346, 0.0027, 0.0151], ["N", 0.6562, 0.1615, 0.0143], ["N", 0.8349, 0.4993, 0.015], ["N", 0.9977, 0.8353, 0.014], ["N", 0.9982, 0.3306, 0.0126], ["Ga", 0.1675, 0.6681, 0.0549], ["Ga", 0.3333, 0.9998, 0.0535], ["Ga", 0.1664, 0.1663, 0.0535], ["Ga", 0.3341, 0.5011, 0.053], ["Ga", 0.4979, 0.8338, 0.0546], ["Ga", 0.4971, 0.3346, 0.0549], ["Ga", 0.6665, 0.6663, 0.0545], ["Ga", 0.8348, 0.0001, 0.0554], ["Ga", 0.6643, 0.163, 0.0556], ["Ga", 0.8357, 0.502, 0.0561], ["Ga", 0.0007, 0.8345, 0.0546], ["Ga", 0.0009, 0.3331, 0.0542], ["N", 0.0, 0.5, 0.0683], ["N", 0.1667, 0.8333, 0.0683], ["N", 0.0, 0.0, 0.0683], ["N", 0.1667, 0.3333, 0.0683], ["N", 0.3333, 0.6667, 0.0683], ["N", 0.3333, 0.1667, 0.0683], ["N", 0.5, 0.5, 0.0683], ["N", 0.6667, 0.8333, 0.0683], ["N", 0.5, 0.0, 0.0683], ["N", 0.6667, 0.3333, 0.0683], ["N", 0.8333, 0.6667, 0.0683], ["N", 0.8333, 0.1667, 0.0683], ["Ga", 0.0, 0.5, 0.1096], ["Ga", 0.1667, 0.8333, 0.1096], ["Ga", 0.0, 0.0, 0.1096], ["Ga", 0.1667, 0.3333, 0.1096], ["Ga", 0.3333, 0.6667, 0.1096], ["Ga", 0.3333, 0.1667, 0.1096], ["Ga", 0.5, 0.5, 0.1096], ["Ga", 0.6667, 0.8333, 0.1096], ["Ga", 0.5, 0.0, 0.1096], ["Ga", 0.6667, 0.3333, 0.1096], ["Ga", 0.8333, 0.6667, 0.1096], ["Ga", 0.8333, 0.1667, 0.1096], ["N", 0.1667, 0.6667, 0.1231], ["N", 0.3333, 1.0, 0.1231], ["N", 0.1667, 0.1667, 0.1231], ["N", 0.3333, 0.5, 0.1231], ["N", 0.5, 0.8333, 0.1231], ["N", 0.5, 0.3333, 0.1231], ["N", 0.6667, 0.6667, 0.1231], ["N", 0.8333, 1.0, 0.1231], ["N", 0.6667, 0.1667, 0.1231], ["N", 0.8333, 0.5, 0.1231], ["N", 0.0, 0.8333, 0.1231], ["N", 1.0, 0.3333, 0.1231], ["Ga", 0.1667, 0.6667, 0.1643], ["Ga", 0.3333, 1.0, 0.1643], ["Ga", 0.1667, 0.1667, 0.1643], ["Ga", 0.3333, 0.5, 0.1643], ["Ga", 0.5, 0.8333, 0.1643], ["Ga", 0.5, 0.3333, 0.1643], ["Ga", 0.6667, 0.6667, 0.1643], ["Ga", 0.8333, 1.0, 0.1643], ["Ga", 0.6667, 0.1667, 0.1643], ["Ga", 0.8333, 0.5, 0.1643], ["Ga", 0.0, 0.8333, 0.1643], ["Ga", 1.0, 0.3333, 0.1643], ["N", 0.0, 0.5, 0.1779], ["N", 0.1667, 0.8333, 0.1779], ["N", 0.0, 0.0, 0.1779], ["N", 0.1667, 0.3333, 0.1779], ["N", 0.3333, 0.6667, 0.1779], ["N", 0.3333, 0.1667, 0.1779], ["N", 0.5, 0.5, 0.1779], ["N", 0.6667, 0.8333, 0.1779], ["N", 0.5, 0.0, 0.1779], ["N", 0.6667, 0.3333, 0.1779], ["N", 0.8333, 0.6667, 0.1779], ["N", 0.8333, 0.1667, 0.1779], ["Ga", 0.0, 0.5, 0.2191], ["Ga", 0.1667, 0.8333, 0.2191], ["Ga", 0.0, 0.0, 0.2191], ["Ga", 0.1667, 0.3333, 0.2191], ["Ga", 0.3333, 0.6667, 0.2191], ["Ga", 0.3333, 0.1667, 0.2191], ["Ga", 0.5, 0.5, 0.2191], ["Ga", 0.6667, 0.8333, 0.2191], ["Ga", 0.5, 0.0, 0.2191], ["Ga", 0.6667, 0.3333, 0.2191], ["Ga", 0.8333, 0.6667, 0.2191], ["Ga", 0.8333, 0.1667, 0.2191], ["N", 0.1667, 0.6667, 0.2326], ["N", 0.3333, 1.0, 0.2326], ["N", 0.1667, 0.1667, 0.2326], ["N", 0.3333, 0.5, 0.2326], ["N", 0.5, 0.8333, 0.2326], ["N", 0.5, 0.3333, 0.2326], ["N", 0.6667, 0.6667, 0.2326], ["N", 0.8333, 1.0, 0.2326], ["N", 0.6667, 0.1667, 0.2326], ["N", 0.8333, 0.5, 0.2326], ["N", 0.0, 0.8333, 0.2326], ["N", 1.0, 0.3333, 0.2326], ["H", 0.3333, 1.0, 0.2542], ["H", 0.1667, 0.1667, 0.2542], ["H", 0.3333, 0.5, 0.2542], ["H", 0.5, 0.8333, 0.2542], ["H", 0.6667, 0.6667, 0.2542], ["H", 0.6667, 0.1667, 0.2542], ["H", 0.8333, 0.5, 0.2542], ["H", 0.0, 0.8333, 0.2542], ["H", 1.0, 0.3333, 0.2542], ["O", 0.1834, 0.3324, 0.6337], ["Ti", 0.4101, 0.0418, 0.8802], ["N", 0.3308, 0.1529, 0.6336], ["Pr", 0.4653, 0.758, 0.6571], ["O", 0.7867, 0.0855, 0.785], ["Pr", 0.7117, 0.5549, 0.6562], ["O", 0.5582, 0.2065, 0.8905], ["O", 0.065, 0.9629, 0.7369], ["N", 0.8969, 0.7038, 0.9075], ["O", 0.3733, 0.1993, 0.9604], ["O", 0.7753, 0.6552, 0.7042], ["O", 0.5517, 0.7929, 0.9179], ["Ti", 0.6822, 0.0291, 0.7134], ["O", 0.3659, 0.3388, 0.9081], ["O", 0.8287, 0.1644, 0.6929], ["O", 0.6673, 0.871, 0.966], ["Ti", 0.676, 0.1552, 0.7718], ["Ti", 0.1059, 0.6591, 0.6475], ["O", 0.1475, 0.2618, 0.6956], ["O", 0.5971, 0.5695, 0.75], ["N", 0.4815, 0.9825, 0.9546], ["Ti", 0.3014, 0.7066, 0.7852], ["N", 0.0116, 0.9902, 0.8908], ["O", 0.3449, 0.1927, 0.7228], ["O", 0.4828, 0.7547, 0.7978], ["Ti", 0.6382, 0.9833, 0.9422], ["O", 0.2709, 0.9814, 0.9077], ["O", 0.5039, 0.3147, 0.8088], ["Pr", 0.0875, 0.0288, 0.8334], ["O", 0.3144, 0.6901, 0.9603], ["O", 0.0539, 0.8058, 0.8565], ["N", 0.1488, 0.0024, 0.6823], ["O", 0.6101, 0.3623, 0.6849], ["Ti", 0.6398, 0.6896, 0.7186], ["Ti", 0.1673, 0.1172, 0.7128], ["Pr", 0.8506, 0.9899, 0.6597], ["N", 0.7715, 0.3553, 0.7767], ["O", 0.1657, 0.3306, 0.9584], ["O", 0.7754, 0.1445, 0.9645], ["Ti", 0.276, 0.8229, 0.9395], ["N", 0.7243, 0.8852, 0.7243], ["Pr", 0.6288, 0.1698, 0.6567], ["Ti", 0.4024, 0.1176, 0.8121], ["O", 0.0077, 0.5068, 0.963], ["N", 0.9003, 0.0996, 0.8462], ["O", 0.6846, 0.3656, 0.6291], ["O", 0.6777, 0.8168, 0.6331], ["Ti", 0.9125, 0.0847, 0.8844], ["O", 0.6609, 0.4835, 0.8829], ["Pr", 0.7958, 0.3773, 0.8747], ["Ti", 0.4999, 0.7648, 0.8815], ["Pr", 0.1294, 0.5365, 0.733], ["O", 0.9577, 0.6965, 0.6578], ["O", 0.7104, 0.226, 0.8338], ["Ti", 0.0636, 0.8441, 0.8942], ["O", 0.2771, 0.6557, 0.6291], ["O", 0.6614, 0.8216, 0.8621], ["O", 0.9771, 0.9874, 0.9598], ["Pr", 0.0218, 0.7608, 0.7051], ["O", 0.5021, 0.5071, 0.6324], ["N", 0.331, 0.5747, 0.8798], ["N", 0.1386, 0.7015, 0.9106], ["N", 0.5464, 0.5415, 0.9558], ["Pr", 0.1934, 0.6918, 0.8597], ["N", 0.3373, 0.095, 0.8498], ["O", 0.5558, 0.5598, 0.8337], ["N", 0.828, 0.5196, 0.8289], ["O", 0.1862, 0.8429, 0.6283], ["O", 0.5559, 0.9536, 0.6857], ["Pr", 0.896, 0.957, 0.7685], ["O", 0.994, 0.491, 0.6298], ["Pr", 0.351, 0.0068, 0.7499], ["Ti", 0.1761, 0.3969, 0.8709], ["O", 0.0642, 0.2672, 0.8992], ["Pr", 0.6874, 0.4196, 0.7316], ["Pr", 0.5691, 0.3632, 0.932], ["O", 0.0135, 0.9899, 0.6288], ["Pr", 0.7758, 0.684, 0.8544], ["N", 0.226, 0.518, 0.7781], ["Pr", 0.6395, 0.9725, 0.8286], ["Pr", 0.0271, 0.3452, 0.6629], ["Pr", 0.3574, 0.5351, 0.9342], ["Pr", 0.994, 0.2832, 0.8112], ["O", 0.2175, 0.3154, 0.8421], ["N", 0.1383, 0.6174, 0.683], ["N", 0.6103, 0.1266, 0.7352], ["Ti", 0.9739, 0.6255, 0.936], ["O", 0.5133, 0.6169, 0.69], ["O", 0.0519, 0.4416, 0.8554], ["N", 0.8372, 0.1635, 0.6356], ["O", 0.7751, 0.0802, 0.9096], ["O", 0.9351, 0.5711, 0.7383], ["Ti", 0.1718, 0.9916, 0.6442], ["Pr", 0.9494, 0.3049, 0.9388], ["Pr", 0.7773, 0.7772, 0.9385], ["O", 0.8437, 0.6412, 0.9631], ["O", 0.2494, 0.0424, 0.7914], ["Pr", 0.9711, 0.6557, 0.7905], ["O", 0.5043, 0.9731, 0.6306], ["N", 0.4419, 0.8894, 0.8675], ["Pr", 0.4528, 0.5272, 0.7922], ["N", 0.5074, 0.0531, 0.7921], ["N", 0.1366, 0.8112, 0.9597], ["O", 0.1802, 0.7157, 0.8113], ["O", 0.9078, 0.8209, 0.8041], ["Pr", 0.3571, 0.3306, 0.6646], ["Ti", 0.6984, 0.3579, 0.8118], ["Pr", 0.4465, 0.3578, 0.8613], ["O", 0.0595, 0.1417, 0.7921], ["O", 0.837, 0.4257, 0.9219], ["N", 0.2433, 0.7591, 0.7507], ["Pr", 0.1803, 0.1371, 0.932]]}, "definitions": "The barrier for holes is the channel's valence edge less the insulator's, and that for electrons is the insulator's conduction edge less the channel's. By our own rule, the glass's valence edge passes over one filled level for every 20 anions, which in oxides usually puts it 0.2 to 0.7 eV under the highest, and with nitrogen can put it further. Its conduction edge passes over up to as many empty levels that are spread over fewer than ten atoms.", "run_times": ["r²SCAN and HSE06 on the channel's crystal in our DFT code (4 atoms): 11 s on 16 vCPUs (Intel Xeon).", "melt, quench and vibrations of the glass with PET-MAD, 6 runs (99 atoms): 926 to 1,402 s each on 4 vCPUs (AMD EPYC, Intel Xeon).", "r²SCAN relaxation of the glass in our DFT code, 6 runs (99 atoms): 269 to 1,143 s each on 16 vCPUs (Intel Xeon).", "levels of the glass in our DFT code, once with HSE06 and twice with dielectric-dependent PBE0, 6 runs (99 atoms): 393 to 760 s each on 16 vCPUs (Intel Xeon).", "melt and quench of the insulator on the channel with PET-MAD, 10 runs (280 atoms): 1,104 to 1,609 s each on 16 vCPUs (AMD EPYC).", "r²SCAN relaxation of the stack in our DFT code, 10 runs (370 atoms): 671 to 1,800 s each on 16 vCPUs (Intel Xeon)."]}